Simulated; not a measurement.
{"formula": "La2Ni3RuGe4", "space_group": "P-4m2", "property": "relaxed structure and formation energy", "method": {"name": "r²SCAN", "program": "dft", "known_error": "On alloys and other crystals with few anions or none in our tests, it missed measured formation enthalpies by 0.05 eV per atom and volumes by 1.5% on average. Its competing phases and elements may have used any of our builds. Put on one zero, their energies agreed within 0.13 meV per atom in nine of ten, but about one magnetic run in fifty ended in another state."}, "notes": ["A learned potential took the relaxation's first steps, and DFT finished it. No distortion of lower symmetry was looked for, except any that an order of spins or orbitals brings, so the crystal may be unstable against one.", "The hull is built from a list of measured and predicted phases of these elements, in the same method. Most of those were relaxed by a learned potential and then loosely by DFT, which in a few left the potential's cell as it was.", "In our tests the cohesive energies of 22 transition metals missed by 0.4 eV per atom on average, and a compound carries its elements' errors in proportion.", "The states at the Fermi level are averaged over about 0.1 eV.", "A label such as Ni1 counts that element's sites, in the structure's order.", "Our list of phases has no other structure of this formula, so none was compared."], "values": {"formation_energy_eV_per_atom": -0.705, "energy_above_hull_meV_per_atom": 5, "cohesive_energy_eV_per_atom": 5.07, "band_gap_eV": 0.0, "states_at_fermi_level_per_eV_per_atom": 0.43, "unenhanced_sommerfeld_coefficient_mJ_per_K2_per_mol_of_atoms": 1.01, "density_g_per_cm3": 8.09, "volume_Å3_per_atom": 17.35, "magnetic_order": "none", "dimensions_of_bonding": 3, "is_polar": false, "nearest_neighbours_Å": {"Ni–Ge": 2.41, "Ru–Ge": 2.46, "La–Ni": 3.18}, "neighbours": {"La": "6 Ni (4 at 3.18 and 2 at 3.32 Å), 8 Ge (4 at 3.19 and 4 at 3.21 Å) and 2 Ru at 3.32 Å", "Ni1": "4 Ge at 2.46 Å, 4 Ru at 2.95 Å and 4 La at 3.32 Å", "Ni2": "5 Ge (4 at 2.41 and 1 at 2.47 Å) and 4 La at 3.18 Å", "Ru": "4 Ge at 2.46 Å, 4 Ni at 2.95 Å and 4 La at 3.32 Å", "Ge1 and Ge2": "4 Ni at 2.41 Å, 4 Ge at 2.95 Å and 4 La at 3.19 Å", "Ge3": "3 Ni (2 at 2.46 and 1 at 2.47 Å), 2 Ru at 2.46 Å and 4 La at 3.21 Å"}, "shortest_distances_of_other_pairs_Å": {"Ni–Ni": 3.83}, "lowest_mixture_of_other_formulas": [{"formula": "LaNi2Ge2", "space_group": "I4/mmm", "share_of_atoms": 0.75, "formation_energy_eV_per_atom": -0.701, "structure_is_from": "the Materials Project"}, {"formula": "LaRu2Ge2", "space_group": "I4/mmm", "share_of_atoms": 0.25, "formation_energy_eV_per_atom": -0.738, "structure_is_from": "the Materials Project"}], "energy_above_that_mixture_meV_per_atom": 5}, "structure": {"cell": {"a": 4.168, "c": 9.988}, "sites": [["La", "2g", 0, 0.5, 0.2584], ["Ni", "1a", 0, 0, 0], ["Ni", "2g", 0, 0.5, 0.6221], ["Ru", "1b", 0.5, 0.5, 0], ["Ge", "1c", 0.5, 0.5, 0.5], ["Ge", "1d", 0, 0, 0.5], ["Ge", "2g", 0, 0.5, 0.8691]], "relaxed_in": "r²SCAN", "before_relaxation": {"source": "a calculated one from the Alexandria database", "space_group": "P-4m2", "cell": {"a": 4.195, "c": 10.043}, "sites": [["La", "2g", 0, 0.5, 0.2579], ["Ni", "1a", 0, 0, 0], ["Ni", "2g", 0, 0.5, 0.6243], ["Ru", "1b", 0.5, 0.5, 0], ["Ge", "1c", 0.5, 0.5, 0.5], ["Ge", "1d", 0, 0, 0.5], ["Ge", "2g", 0, 0.5, 0.8684]]}}, "notes_on_the_results": {"notes": ["The formation energy is relative to double hcp La, ferromagnetic fcc Ni, hcp Ru and diamond Ge.", "No lower state came from starting with parallel or opposed spins."]}, "run_times": {"relaxation_and_ground_state": ["The learned potential PET-OMat, first guess at the structure, which DFT may not use (10 atoms): 13 s on 4 vCPUs (Intel Xeon).", "r²SCAN single point, 9 runs: from 16 s (10 atoms, 196 k-points, light settings) to 64 s (20 atoms, 98 k-points, spin-polarised, light settings) on 4 vCPUs (AMD EPYC), summing to 3.9 min.", "r²SCAN single point, 2 runs (20 atoms, spin-polarised, light settings): 17 s (100 k-points) and 35 s (128 k-points) on 16 vCPUs (AMD EPYC).", "r²SCAN relaxation (10 atoms, 256 k-points, 4 steps): 11 s on 16 vCPUs (AMD EPYC).", "r²SCAN single point with band energies (10 atoms, 256 k-points, bands at 126 k-points): 15 s on 16 vCPUs (AMD EPYC).", "Together these used 37 vCPU-minutes."]}}